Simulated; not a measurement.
{"formula": "BiNpO4", "space_group": "P4/mmm", "property": "relaxed structure and formation energy", "method": {"name": "r²SCAN", "program": "dft", "known_error": "On compounds of Pa to Cm in our tests, with or without rVV10, it missed over 50 measured formation enthalpies by 0.07 to 0.08 eV per atom and 147 volumes by 2.2% on average."}, "notes": ["A learned potential took the relaxation's first steps, and DFT finished it. No distortion of lower symmetry was looked for, except any that an order of spins or orbitals brings, so the crystal may be unstable against one.", "The values with spin–orbit coupling rest on a further run, with no atom moved and the spins started along c. All the others leave it out. With Pa to Cm we haven't tested the coupling's effect on the formation energy against measurement, and it can differ much between functionals and between programs.", "The hull is built from a list of measured and predicted phases of these elements, in the same method. Most of those were relaxed by a learned potential and then loosely by DFT, which in a few left the potential's cell as it was.", "In our tests the cohesive energies of Th to Cm missed by up to 1 eV per atom.", "Without spin–orbit coupling, which lowers free atoms of Tl, Pb, Bi and Po, the cohesive energy is too high.", "The formation energy is relative to rhombohedral Bi, α-Np and O₂ molecules.", "Our list of phases has no other structure of this formula, so none was compared.", "A partly filled 5f shell has several states in r²SCAN, and a calculation can end in one that is up to 0.1 eV per atom above the lowest, with another gap and another ranking of the magnetic orders.", "The moments on neptunium are the spins alone, without the orbital moment, which opposes the spin and is usually as large or larger. The real moments on neptunium, and their order, may be quite different, or they may vanish.", "Neptunium has no stable isotope, so this crystal is radioactive.", "r²SCAN can choose the wrong magnetic order, or give one to a crystal that really has none."], "caution": "Some of these results are doubtful; see the notes after them.", "structure": {"cell": {"a": 3.812, "c": 5.501}, "sites": [["Bi", "1a", 0, 0, 0], ["Np", "1d", 0.5, 0.5, 0.5], ["O", "4i", 0, 0.5, 0.2704]], "relaxed_in": "r²SCAN", "before_relaxation": {"source": "a calculated one, made by putting other elements into a structure from the Materials Project or the Crystallography Open Database and relaxing it with the learned potential PET-OMat", "space_group": "P4/mmm", "cell": {"a": 3.824, "c": 5.55}, "sites": [["Bi", "1a", 0, 0, 0], ["Np", "1d", 0.5, 0.5, 0.5], ["O", "4i", 0, 0.5, 0.2716]]}}, "values": {"formation_energy_eV_per_atom": -2.434, "energy_above_hull_meV_per_atom": 78, "cohesive_energy_eV_per_atom": 5.44, "band_gap_eV": 0.1, "gap_is_direct": false, "least_direct_gap_eV": 0.4, "density_g_per_cm3": 10.6, "volume_Å3_per_atom": 13.32, "magnetic_order": "ferromagnetic", "kind_of_order_is_decided_in_this_method": false, "net_moment_μB_per_formula_unit": 2.0, "formation_energy_with_spin_orbit_eV_per_atom": -2.361, "band_gap_with_spin_orbit_eV": 0.0, "dimensions_of_bonding": 3, "is_polar": false, "nearest_neighbours_Å": {"Np–O": 2.29, "Bi–O": 2.42}, "neighbours": {"Bi": "8 O at 2.42 Å [BiO₈ cube]", "Np": "8 O at 2.29 Å [NpO₈ cube]", "O": "2 Np at 2.29 Å and 2 Bi at 2.42 Å"}, "shortest_distances_of_other_pairs_Å": {"Bi–Bi": 3.81, "Np–Np": 3.81, "Bi–Np": 3.85}, "lowest_mixture_of_other_formulas": [{"formula": "Bi2NpO6", "space_group": "Pca2_1", "share_of_atoms": 0.75, "formation_energy_eV_per_atom": -2.12, "structure_is_by_analogy": true}, {"formula": "NpO2", "space_group": "Fm-3m", "share_of_atoms": 0.25, "formation_energy_eV_per_atom": -3.689, "structure_is_from": "the Materials Project"}], "energy_above_that_mixture_meV_per_atom": 78}, "notes_on_the_results": {"notes": ["Through its 8 O, Bi shares edges with 4 Bi and 8 Np. Through its 8 O, Np shares edges with 8 Bi and 4 Np.", "The magnetic order is undecided, since the lowest states are too close to rank with confidence.", "The gap depends on the order: in r²SCAN and on the same k-points, another state, with opposed spins and no net moment, has a gap that is 0.06 eV wider.", "The band gap is indirect, from R to Γ. Both edges of the gap belong to the majority spin. The least direct gap within one spin lies at R. r²SCAN puts the filled 5f levels of neptunium too high and the empty ones too low, so the real gap may be much wider than r²SCAN's, as it was by 1.5 to 2 eV in our tests of three dioxides.", "With spin–orbit coupling it has no gap, as the valence and conduction bands, of both spins together, overlap by at least 0.02 eV."]}, "run_times": {"relaxation_and_ground_state": ["r²SCAN single point, 13 runs: from 8 s (6 atoms, 216 k-points, light settings) to 83 s (6 atoms, 1,176 k-points, spin-polarised) on 4 vCPUs (Intel Xeon), summing to 6.7 min.", "r²SCAN single point, 8 runs (spin-polarised): from 8 s (12 atoms, 108 k-points, light settings) to 55 s (12 atoms, 588 k-points) on 16 vCPUs (Intel Xeon), summing to 3.4 min.", "r²SCAN relaxation (6 atoms, 216 k-points, spin-polarised, 6 steps): 77 s on 4 vCPUs (Intel Xeon).", "r²SCAN single point with band energies (6 atoms, 1,176 k-points, bands at 158 k-points, spin-polarised): 23 s on 16 vCPUs (Intel Xeon).", "r²SCAN single point with band energies, 3 runs (6 atoms, spin-polarised): from 25 s (150 k-points, bands at 15 k-points) to 58 s (1,176 k-points, bands at 14 k-points) on 4 vCPUs (Intel Xeon), summing to 2.3 min.", "r²SCAN+SOC single point with band energies (6 atoms, 150 k-points, bands at 15 k-points): 97 s on 4 vCPUs (Intel Xeon).", "Together these used 1.8 vCPU-hours."]}}